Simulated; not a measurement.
{"formula": "Li2PtO3", "space_group": "C2/m", "property": "Raman spectrum", "method": {"name": "harmonic modes at Γ, from force constants, Born charges and Raman tensors by perturbation theory in r²SCAN, with Placzek's formula for a powder's areas at 532 nm and 300 K, off resonance", "program": "The DFT code, with our own scripts for the modes, their symmetries and their areas", "known_error": "In our tests on 40 insulators, half of 110 measured Raman lines were met within 1.4%, and nine in ten within 7%; the line of largest area was the one that is measured strongest in 8 of 10 crystals (whose spectra we took from memory), and no efficiency was set against a measured one."}, "notes": ["Strongest means of largest area. Widths aren't calculated, and a narrow line may stand taller.", "Only a few kinds of bond are examined in naming a mode's motion, so it may also stretch others.", "The values leave out spin–orbit coupling.", "The remaining notes are on the crystal's structure and ground state.", "In our tests on compounds of Rh, Ir, Pd, Pt or Au with oxygen or a halogen, the gap in r²SCAN was typically 30 to 50% narrower than HSE06's, which may itself be too wide."], "caution": "Some of these results are doubtful; see the notes after them.", "values": {"lines_allowed_by_symmetry": 15, "strongest_line_cm-1": 606, "strongest_line_percent_of_area": 48, "strongest_line_efficiency_1e-9_per_cm_per_sr": 910, "total_efficiency_1e-9_per_cm_per_sr": 1900, "lines": [{"frequency_cm-1": 155, "symmetry": "Bg", "area_percent_of_strongest": "<1", "kinetic_energy_and_motion": "Pt 81%"}, {"frequency_cm-1": 238, "symmetry": "Bg", "area_percent_of_strongest": 2, "kinetic_energy_and_motion": "Pt 84%"}, {"frequency_cm-1": 244, "symmetry": "Ag", "area_percent_of_strongest": "<1", "kinetic_energy_and_motion": "Pt 93%"}, {"frequency_cm-1": 266, "symmetry": "Bg", "area_percent_of_strongest": 6, "kinetic_energy_and_motion": "Li 84%, Pt 15%; stretches Li–O"}, {"frequency_cm-1": 280, "symmetry": "Bg", "area_percent_of_strongest": 3, "kinetic_energy_and_motion": "O 97%"}, {"frequency_cm-1": 299, "symmetry": "Ag", "area_percent_of_strongest": 4, "kinetic_energy_and_motion": "O 100%"}, {"frequency_cm-1": 319, "symmetry": "Ag", "area_percent_of_strongest": 9, "kinetic_energy_and_motion": "Li 95%; stretches Li–O"}, {"frequency_cm-1": 351, "symmetry": "Bg", "area_percent_of_strongest": 2, "kinetic_energy_and_motion": "Li 92%; stretches Li–O"}, {"frequency_cm-1": 383, "symmetry": "Ag", "area_percent_of_strongest": 8, "kinetic_energy_and_motion": "O 100%"}, {"frequency_cm-1": 479, "symmetry": "Bg", "area_percent_of_strongest": 1, "kinetic_energy_and_motion": "O 90%; stretches Pt–O"}, {"frequency_cm-1": 528, "symmetry": "Ag", "area_percent_of_strongest": 14, "kinetic_energy_and_motion": "O 92%; stretches Pt–O"}, {"frequency_cm-1": 536, "symmetry": "Bg", "area_percent_of_strongest": 11, "kinetic_energy_and_motion": "O 91%; stretches Pt–O"}, {"frequency_cm-1": 564, "symmetry": "Bg", "area_percent_of_strongest": 23, "kinetic_energy_and_motion": "O 99%; stretches Pt–O"}, {"frequency_cm-1": 574, "symmetry": "Ag", "area_percent_of_strongest": 24, "kinetic_energy_and_motion": "O 97%; stretches Pt–O"}, {"frequency_cm-1": 606, "symmetry": "Ag", "area_percent_of_strongest": 100, "kinetic_energy_and_motion": "O 100%; stretches Pt–O"}], "optical_modes_by_where_symmetry_allows_them": {"Raman": "7Ag + 8Bg", "infrared": "7Au + 11Bu"}, "mean_electronic_permittivity": 5.04}, "structure": {"cell": {"a": 5.195, "b": 8.986, "c": 5.071, "beta": 110}, "sites": [["Li", "2a", 0, 0, 0], ["Li", "2d", 0, 0.5, 0.5], ["Li", "4g", 0, 0.3372, 0], ["Pt", "4h", 0, 0.1667, 0.5], ["O", "4i", 0.2319, 0, 0.7357], ["O", "8j", 0.249, 0.1735, 0.2668]], "relaxed_in": "r²SCAN", "starting_structure": "a calculated one from the Open Quantum Materials Database"}, "ground_state": {"method": "r²SCAN", "program": "dft", "energy_above_hull_meV_per_atom": 0, "magnetic_order": "none"}, "notes_on_the_results": {"notes": ["In the vibration at 606 cm⁻¹, with the largest move of an atom taken as 0.1 Å, the first-order changes of length include +0.06 to +0.07 Å for Pt–O (2.03 Å long) and −0.08 to +0.01 Å for Li–O (2.09 to 2.18 Å long, and changing most at 2.18).", "For the three strongest lines, the sites with at least 15% of the kinetic energy are: O2 (66%) and O1 (34%) in the Ag line at 606 cm⁻¹; O2 (96%) in the Ag line at 574 cm⁻¹; O1 (58%) and O2 (40%) in the Bg line at 564 cm⁻¹. An element's sites are numbered in the structure's order.", "With a least direct gap of only 2.44 eV in r²SCAN, the Raman strengths are rough, and in our test a gap of 1.2 eV gave ZnO the wrong strongest line. They grow fast as a gap narrows, so any error in the gap shows in them, and a laser of 2.33 eV that is near the real gap, or above it, gives other strengths, by resonance.", "A separate calculation of its harmonic spectrum, by frozen waves, found no imaginary mode at its own wavevectors."]}, "run_times": {"this_property": ["r²SCAN DFPT Γ-point phonons, permittivity and Born charges with their ground state (12 atoms, 135 k-points, further k-points of its own for the field's response): 32 s on 16 vCPUs (Intel Xeon).", "r²SCAN DFPT Raman tensors and χ⁽²⁾ with their ground state (12 atoms, 5×5×5 k-mesh, further k-points of its own for the field's response): 53 s on 16 vCPUs (Intel Xeon).", "Together these used 23 vCPU-minutes."]}}